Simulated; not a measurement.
{"formula": "CsRh2O4", "space_group": "Pmmn", "property": "electric field gradients and quadrupole couplings", "method": {"name": "r²SCAN", "program": "dft", "known_error": "In our tests on 74 crystals, 83 quadrupole couplings of various elements lay typically 10% from the measured ones, and within 25% four times in five, though small ones can be far off."}, "notes": ["The gradients are for atoms at rest. Vzz is the tensor's principal value of largest size. A coupling is the size of eQVzz/h, for the isotope's tabulated quadrupole moment Q (Stone, IAEA, INDC(NDS)-0833, 2021). A site's number counts its element's sites in the structure's order."], "values": {"sites": {"Cs1": {"Vzz_1e21_V_per_m2": -21.0, "asymmetry": 0.19, "isotope": "133Cs", "quadrupole_coupling_size_MHz": 1.74, "highest_NQR_line_MHz": 0.371}, "Cs2": {"Vzz_1e21_V_per_m2": -22.6, "asymmetry": 0.25, "isotope": "133Cs", "quadrupole_coupling_size_MHz": 1.87, "highest_NQR_line_MHz": 0.399}, "Rh1": {"Vzz_1e21_V_per_m2": 7.35, "asymmetry": 0.08}, "Rh2": {"Vzz_1e21_V_per_m2": 7.42, "asymmetry": 0.06}, "O1": {"Vzz_1e21_V_per_m2": -3.16, "asymmetry": 0.07, "Vzz_axis": "at 55° to its shortest bond (to Rh)", "isotope": "17O", "quadrupole_coupling_size_MHz": 1.96, "highest_NQR_line_MHz": 0.587}, "O2": {"Vzz_1e21_V_per_m2": -2.98, "asymmetry": 0.05, "Vzz_axis": "along b", "isotope": "17O", "quadrupole_coupling_size_MHz": 1.84, "highest_NQR_line_MHz": 0.553}, "O3": {"Vzz_1e21_V_per_m2": -2.96, "asymmetry": 0.07, "Vzz_axis": "along b", "isotope": "17O", "quadrupole_coupling_size_MHz": 1.83, "highest_NQR_line_MHz": 0.55}}}, "structure": {"origin_choice": 2, "cell": {"a": 6.163, "b": 13.705, "c": 5.339}, "sites": [["Cs", "2a", 0.25, 0.25, 0.1311], ["Cs", "2b", 0.25, 0.75, 0.4395], ["Rh", "4c", 0, 0, 0], ["Rh", "4e", 0.25, 0.0019, 0.5008], ["O", "4e", 0.25, 0.0709, 0.8328], ["O", "4e", 0.25, 0.5678, 0.1671], ["O", "8g", 0.0027, 0.5715, 0.666]], "relaxed_in": "r²SCAN", "starting_structure": "a guess, made by putting other elements into another crystal's structure, and relaxing or resizing it with learned potentials"}, "ground_state": {"method": "r²SCAN", "program": "dft", "energy_above_hull_meV_per_atom": 0, "magnetic_order": "none"}, "notes_on_the_results": {"notes": ["By Löwdin's projections, O1's p orbital along the axis of Vzz holds 1.66 electrons, and the two across it 1.60 each on average; O2's p orbital along the axis of Vzz holds 1.65 electrons, and the two across it 1.60 each on average; O3's p orbital along the axis of Vzz holds 1.66 electrons, and the two across it 1.60 each on average. These counts move charge from anions to cations, so they compare only between sites with like neighbours, and to about 0.03 electron. In our tests an imbalance of under 0.2 electron followed the gradient poorly.", "At Cs1, Cs2, Rh1 and Rh2, a coarser mesh of k-points may change the gradient by up to a quarter, or by 0.04 × 10²¹ V/m² where it is small.", "The remaining notes are on the crystal's structure and ground state.", "The ground state's Fermi level lies about 0.3 eV below a gap of about 1.9 eV, with 4 holes between them for every 28 atoms."]}, "run_times": {"this_property": ["r²SCAN single point with electric field gradients, 2 runs (28 atoms): 32 s (120 k-points) and 38 s (240 k-points) on 16 vCPUs (Intel Xeon).", "r²SCAN single point (28 atoms, 210 k-points): 36 s on 16 vCPUs (Intel Xeon).", "Together these used 28 vCPU-minutes."]}}